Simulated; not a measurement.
{"formula": "C8H17NO2", "space_group": "P2_1", "property": "spin–orbit splittings at the band edges", "method": {"name": "r²SCAN with spin–orbit coupling", "program": "dft", "known_error": "In our tests on 11 semiconductors with no atom heavier than tellurium, r²SCAN's split-off energies were typically 5% under the measured ones (in Carrier and Wei, arXiv:cond-mat/0403409), while its gaps are usually too narrow, and its spin splittings have had only one test against measurement (Sakano et al., arXiv:1205.3005)."}, "notes": ["The bands, and so the gap, were made self-consistent with spin–orbit coupling, with no atom moved.", "Coordinates of k are in the reciprocal axes of the conventional cell.", "The remaining notes are on the crystal's structure and ground state.", "In a crystal of molecules, the gap in r²SCAN+rVV10 was typically 35 to 45% narrower than by G₀W₀ in our tests."], "values": {"r²SCAN_gap_without_the_coupling_eV": 5.46, "r²SCAN_gap_with_the_coupling_eV": 5.46, "valence_top_at": "near k = (0.33, 0, −0.17)", "conduction_bottom_at": "near k = (0.21, 0, 0.29)", "valence_spin_splitting_meV": 8, "conduction_spin_splitting_meV": 0}, "structure": {"cell": {"a": 5.371, "b": 9.571, "c": 8.259, "beta": 101.58}, "sites": [["C", "2a", 0.0151, 0, 0.2289], ["C", "2a", 0.0671, 0.7567, 0.1342], ["C", "2a", 0.1803, 0.8703, 0.2544], ["C", "2a", 0.3403, 0.8592, 0.7287], ["C", "2a", 0.3641, 0.9072, 0.5546], ["C", "2a", 0.3584, 0.4065, 0.4674], ["C", "2a", 0.4414, 0.9716, 0.8553], ["C", "2a", 0.4753, 0.7213, 0.7792], ["H", "2a", 0.0139, 0.0415, 0.1057], ["H", "2a", 0.0183, 0.8082, 0.453], ["H", "2a", 0.0674, 0.7906, 0.0081], ["H", "2a", 0.0795, 0.0824, 0.3186], ["H", "2a", 0.1299, 0.2374, 0.8563], ["H", "2a", 0.1726, 0.6593, 0.1588], ["H", "2a", 0.1791, 0.4721, 0.764], ["H", "2a", 0.1356, 0.8477, 0.7234], ["H", "2a", 0.2792, 0.7163, 0.433], ["H", "2a", 0.2884, 0.013, 0.5363], ["H", "2a", 0.3195, 0.2355, 0.2032], ["H", "2a", 0.3742, 0.8935, 0.2403], ["H", "2a", 0.3666, 0.0744, 0.8142], ["H", "2a", 0.3516, 0.476, 0.1244], ["H", "2a", 0.39, 0.9482, 0.9738], ["H", "2a", 0.4203, 0.6395, 0.687], ["H", "2a", 0.4328, 0.6849, 0.8961], ["O", "2a", 0.2287, 0.5132, 0.4218], ["O", "2a", 0.2817, 0.296, 0.5259], ["N", "2a", 0.2048, 0.8163, 0.4278]], "relaxed_in": "r²SCAN+rVV10", "starting_structure": "a measured one from the Crystallography Open Database"}, "ground_state": {"method": "r²SCAN+rVV10", "program": "dft", "energy_above_hull_meV_per_atom": 71, "magnetic_order": "none"}, "notes_on_the_results": {"notes": ["Without the coupling, neither edge is a threefold level that lies clear of the other bands, so no split-off energy is given.", "Spins at the valence edge: the band's two branches lie 8.0 meV apart. The edge is a valley away from the k-points at which time reversal makes them meet, so it has no linear coefficient.", "Spins at the conduction edge: the band's two branches lie within 1 meV of each other. The edge is a valley away from the k-points at which time reversal makes them meet, so it has no linear coefficient."]}, "run_times": {"this_property": ["r²SCAN single point, 2 runs (56 atoms): 9 s (24 k-points) and 21 s (108 k-points) on 16 vCPUs (AMD EPYC).", "r²SCAN single point with band energies, 2 runs (56 atoms, 24 k-points): 16 s (bands at 30 k-points) and 22 s (bands at 70 k-points) on 16 vCPUs (AMD EPYC).", "r²SCAN+SOC single point with band energies (56 atoms, 24 k-points, with a search for the band edges over many further k-points): 2.3 min on 16 vCPUs (AMD EPYC).", "Together these used 55 vCPU-minutes."]}}